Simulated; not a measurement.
{"formula": "Mn3Cl7F", "space_group": "Cm", "property": "orbital make-up of the electronic states", "method": {"name": "r²SCAN+U+rVV10 (U = 1.7 eV on Mn), with Löwdin's projections of the states", "program": "our DFT code", "known_error": "In our tests on eleven compounds of Cr to Ni, VASP's U, which acts on other orbitals than our DFT code's, gave the d states 1 to 9 points more of the valence edge, in one made the lowest empty state another band's, and moved the d states' centre up by up to 0.4 eV and the anion's p down by up to 0.6 in the five where those were compared, while another choice of orbitals often changes a share by 10 to 60% of itself."}, "notes": ["Our DFT code projects the states on free atoms' orbitals, made orthogonal by Löwdin's method, and our own script averages over energy, so counts and shares are approximate.", "A shell's centre is the mean energy of the middle 80% of its filled states, over all its element's atoms, and its marks are the means around their 10% and 90% points. Its count includes its share of the bonds, so a formally empty shell has one too.", "What a shell has below the lowest energy that is counted, as in the 2s bands of N, O and F, is left out, so its count can be short.", "Energies are from the Fermi level, and states are counted down to −12 eV. A shell may have gaps between its marks, so its centre is a mean and needn't be a level. Weight in a distant band can pull a mark far out, and the centre too.", "The U lowers the filled states of the shell that it acts on and raises the empty ones, so these figures depend on its size.", "Densities of states are of both spins, and are converged to about 5%, except beside narrow peaks and in dips. Those at the Fermi level are averaged over about 0.1 eV, so beside a steep edge they take in its tail.", "The rest of the states lies in shells that aren't named, such as most elements' outer s, or in no orbital, as between the atoms. Most metals' empty p shells aren't projected on, so their neighbours' counts and shares take in part of that weight.", "The remaining notes are on the crystal's structure and ground state.", "r²SCAN+U+rVV10 can choose the wrong magnetic order, or give one to a crystal that really has none."], "caution": "The crystal's structure or ground state is in some doubt; see the notes after the results.", "structure": {"cell": {"a": 12.038, "b": 7.02, "c": 7.942, "beta": 134.55}, "sites": [["Mn", "2a", 0, 0, 0], ["Mn", "4b", 0.2481, 0.2458, 0.0102], ["Cl", "2a", 0.4352, 0, 0.2336], ["Cl", "2a", 0.566, 0, 0.7902], ["Cl", "2a", 0.9604, 0, 0.272], ["Cl", "4b", 0.2113, 0.2494, 0.256], ["Cl", "4b", 0.2872, 0.2508, 0.7661], ["F", "2a", 0.0907, 0, 0.847]], "relaxed_in": "r²SCAN+U+rVV10 (U = 1.7 eV on Mn)", "starting_structure": "a calculated one from the Alexandria database"}, "values": {"filled_shells": {"Mn 3d": {"electrons_per_atom": 5.1, "centre_eV": -3.76, "lower_mark_eV": -5.4, "upper_mark_eV": -1.4}, "Cl 3p": {"electrons_per_atom": 5.5, "centre_eV": -2.71, "lower_mark_eV": -4.7, "upper_mark_eV": -1.0}, "F 2p": {"electrons_per_atom": 5.7, "centre_eV": -4.58, "lower_mark_eV": -5.8, "upper_mark_eV": -2.4}}, "states_at_the_fermi_level_per_eV_per_atom": 0.063, "mean_states_per_eV_per_atom_in_ranges_from_the_fermi_level": {"−1.5 to 0 eV": 0.66, "−0.3 to 0 eV": 0.29, "0 to 0.3 eV": 0.14, "0 to 1.5 eV": 0.12}, "shares_at_the_fermi_level_percent": {"Cl 3p": 63, "Mn 3d": 35, "the rest": 2}, "states_at_the_fermi_level_per_eV_per_atom_of_its_element": {"Mn 3d": 0.081, "Cl 3p": 0.062, "F 2p": 0.002}}, "ground_state": {"method": "r²SCAN+U+rVV10", "program": "our DFT code", "energy_above_hull_meV_per_atom": 46, "magnetic_order": "ferromagnetic", "kind_of_order_is_decided_in_this_method": false}, "notes_on_the_results": {"notes": ["Within 1.5 eV of the Fermi level the density of states, per eV and atom and averaged over about 0.1 eV, is highest (1.55) at −1.10 eV. It stays above half of that from −1.48 to −0.93 eV. Within 1.5 eV of the Fermi level it is lowest (0.000) at the upper end of that range.", "The remaining notes are on the crystal's structure and ground state.", "The magnetic order is undecided, since the lowest states are too close to rank with confidence.", "The gap depends on the order: in r²SCAN+U+rVV10 and on the same k-points, another state, with opposed spins and no net moment, has a gap of 0.50 eV.", "The electrons with a U may settle in several states, and this is the lowest that a search found in this cell.", "The crystal comes out as a metal with its U, which suits insulators: a U favours moments, and an order of charges or orbitals that would open a gap can be missed."]}, "run_times": {"this_property": ["Our DFT code, r²SCAN+U+rVV10 single point with density of states (11 atoms, 7×7×7 k-mesh, 13×13×13 k-mesh for the density of states, spin-polarised): 4.6 min on 16 vCPUs (Intel Xeon)."]}}